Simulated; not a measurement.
{"formula": "V3AsN", "space_group": "Cmcm", "property": "electric field gradients and quadrupole couplings", "method": {"name": "r²SCAN", "program": "dft", "known_error": "In our tests on 74 crystals, none a known magnet or with a U, 83 quadrupole couplings lay typically 10% from the measured ones, but small ones can be far off, and in four salts with nearly degenerate d orbitals Fe's Mössbauer splittings were mostly 1.6 to 3 times too large."}, "notes": ["The gradients are for atoms at rest. Vzz is the tensor's principal value of largest size. A coupling is the size of eQVzz/h, for the isotope's tabulated quadrupole moment Q (Stone, IAEA, INDC(NDS)-0833, 2021). A site's number counts its element's sites in the structure's order.", "The gradients are those of the magnetic state, whose order, uneven filling of the orbitals or slight distortion can give a site a gradient or an asymmetry that the structure's symmetry forbids. Where it makes a site's atoms differ, the largest is given. An NQR line leaves out the hyperfine field of that order, which would split it.", "The remaining notes are on the crystal's structure and ground state.", "r²SCAN can give a metal moments that are too large, or that the real one lacks, and can choose the wrong order."], "caution": "Some of these results are doubtful; see the notes after them.", "values": {"sites": {"V1": {"Vzz_1e21_V_per_m2": -10.1, "asymmetry": 0.34, "isotope": "51V", "quadrupole_coupling_size_MHz": 12.7, "highest_NQR_line_MHz": 2.68}, "V2": {"Vzz_1e21_V_per_m2": 1.05, "asymmetry": 0.97, "isotope": "51V", "quadrupole_coupling_size_MHz": 1.31, "highest_NQR_line_MHz": 0.253}, "As": {"Vzz_1e21_V_per_m2": 3.31, "asymmetry": 0.14, "Vzz_axis": "along b", "isotope": "75As", "quadrupole_coupling_size_MHz": 24.9, "highest_NQR_line_MHz": 12.5}, "N": {"Vzz_1e21_V_per_m2": -1.47, "asymmetry": 0.06, "isotope": "14N", "quadrupole_coupling_size_MHz": 0.729, "highest_NQR_line_MHz": 0.558}}}, "structure": {"cell": {"a": 3.239, "b": 9.996, "c": 7.494}, "sites": [["V", "4c", 0, 0.0435, 0.25], ["V", "8f", 0, 0.3799, 0.0519], ["As", "4c", 0, 0.7412, 0.25], ["N", "4a", 0, 0, 0]], "relaxed_in": "r²SCAN", "starting_structure": "a calculated one from the Materials Project"}, "ground_state": {"method": "r²SCAN", "program": "dft", "energy_above_hull_meV_per_atom": 61, "magnetic_order": "antiferromagnetic"}, "notes_on_the_results": {"notes": ["By Löwdin's projections, As's p orbital along the axis of Vzz holds 1.30 electrons, and the two across it 1.34 each on average. These counts move charge from anions to cations, so they compare only between sites with like neighbours, and to about 0.03 electron. In our tests an imbalance of under 0.2 electron followed the gradient poorly.", "At V1, V2 and N, a coarser mesh of k-points may change the gradient by up to a quarter, or by 0.04 × 10²¹ V/m² where it is small.", "Where the asymmetry is near 1, Vzz's sign and axis say little."]}, "run_times": {"this_property": ["r²SCAN single point with electric field gradients, 2 runs (10 atoms, spin-polarised): 2.2 min (1,600 k-points) and 5.4 min (3,456 k-points) on 16 vCPUs.", "r²SCAN single point (10 atoms, 750 k-points, spin-polarised): 73 s on 16 vCPUs (AMD EPYC).", "Together these used 2.3 vCPU-hours."]}}